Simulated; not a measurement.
{"formula": "Ag3In", "space_group": "Pm-3m", "property": "Seebeck coefficient against doping and temperature", "of": {"carriers": "holes"}, "method": {"name": "Boltzmann equation at a constant relaxation time, on HSE06's bands with spin–orbit coupling, as our own script fitted them to its levels and r²SCAN's", "program": "The DFT code and BoltzTraP2 26.3.1", "known_error": "In our tests on five undoped semimetals at 300 K, it had the wrong sign in two, and missed the measured coefficients by 8 to 79 μV/K, while it gave another, Fe₂VAl, a false gap of about 1 eV. In later tests with the DFT code on ScAs and WSi₂, whose bands overlap by over 1 eV, it had the right signs, and missed their small coefficients by up to 7 μV/K. Our only test on a doped crystal whose bands overlap by over 0.1 eV in r²SCAN was Cu₃SbSe₄, which is really a semiconductor, and there it missed measured coefficients by up to 370 μV/K."}, "notes": ["Each mass is that of one parabolic band with as many holes and the same conductivity or Seebeck coefficient. Those are of the holes alone, and count the undoped crystal's own among them. The Seebeck mass is null where no such band was found.", "While one sign of carrier conducts, the coefficient depends on how the relaxation time changes with energy, and not on its length. The second set of values has scattering in proportion to the density of states, which in doped crystals missed measurements by more, nearly always falling short, and sometimes had the wrong sign. Among undoped semimetals it had the measured sign in CoSi, NbP, NbAs, TaAs and ScAs, but on r²SCAN's bands not in Fe₂VAl.", "Doping only moves the Fermi level in the static crystal's bands, which is crude at 10²¹ per cm³. Phonon drag and polarons are left out, and whether the crystal can be so doped or so heated isn't calculated.", "The remaining notes are on the crystal's structure and ground state.", "A real form can lie above another if it is made at high pressure or temperature. DFT can also misrank two forms, as r²SCAN puts rutile above anatase, and hcp Co above bcc."], "caution": "Some of these results are doubtful; see the notes after them.", "structure": {"cell": {"a": 4.186}, "sites": [["Ag", "3c", 0, 0.5, 0.5], ["In", "1a", 0, 0, 0]], "relaxed_in": "r²SCAN", "starting_structure": "a measured one from the Crystallography Open Database"}, "values": {"seebeck_coefficient_microvolt_per_K": null}, "ground_state": {"method": "r²SCAN", "program": "dft", "energy_above_hull_meV_per_atom": 13, "magnetic_order": "none"}, "notes_on_the_results": {"notes": ["The interpolation misses further points by about 22 meV, which is more than our check allows. So the figures are only a guide, and aren't counted as this crystal's values.", "The bands are r²SCAN's, corrected by a fit to HSE06's own levels at 48 k-points. Near the edges the fit misses a point that is left out of it by about 14 meV, on average.", "The bands have an overlap of 5.56 eV, against an overlap of 5.01 eV in r²SCAN with spin–orbit coupling. A narrow gap or an overlap can change much with the method, and these results with it.", "Within 0.3 eV of their top, the valence bands have maxima at X (3 valleys). Valleys with a barrier of under 15 meV between them count as one.", "BoltzTraP2 interpolated the bands from 657 k-points that symmetry leaves distinct, and misses further points in and around the overlap by about 22 meV.", "If the real crystal has a gap, even HSE06 may leave it too narrow or closed, since the structure was relaxed without one, which can move the bonds that set it.", "The undoped crystal's own electrons and holes change the coefficient by 10 μV/K or more up to 10²⁰ per cm³ at 300 K, up to 10²¹ at 600 K and up to 10²¹ at 900 K, and the second set's often at heavier doping and lower temperature too. Those values, of which some even have their sign reversed, hang on the overlap, and on giving electrons and holes the same relaxation time.", "The undoped values hang on the overlap, and the coefficient above all on the assumption that electrons and holes have the same relaxation time.", "No doping that was calculated gives the coefficient the carriers' own sign, so they have no power factor.", "The remaining notes are on the crystal's structure and ground state.", "The crystal lies 13 meV per atom above another structure of this formula, one built by analogy with a form of Au₃In, in space group Pmmn."]}, "run_times": {"this_property": ["r²SCAN+SOC single point with band energies, 4 runs (4 atoms, 686 k-points): from 9 s (bands at 10 k-points) to 12 s (bands at 23 k-points) on 4 vCPUs (AMD EPYC), summing to 42 s.", "r²SCAN+SOC single point with band energies, 5 runs (4 atoms, 686 k-points): from 8 s (bands at 129 k-points) to 11 s (bands at 126 k-points) on 16 vCPUs (AMD EPYC), summing to 49 s.", "Gaussian-process model of a hybrid's correction to the bands, 4 runs: 1 to 2 s each on 4 vCPUs, summing to 6 s.", "HSE06+SOC single point with band energies, 3 runs (4 atoms, 5×5×5 k-mesh, light settings): from 2.4 min (bands at 10 k-points) to 4.0 min (bands at 18 k-points) on 16 vCPUs (AMD EPYC), summing to 8.9 min.", "BoltzTraP2, band interpolation and Boltzmann transport (4 atoms, 8 bands, 657 irreducible k-points): 23 s on 4 vCPUs (Intel Xeon).", "BoltzTraP2, band interpolation and search for valleys (4 atoms, 8 bands, 657 irreducible k-points): 18 s on 4 vCPUs (Intel Xeon).", "Together these used 2.7 vCPU-hours."]}}